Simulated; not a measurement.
{"formula": "CaBi2SnO6", "space_group": "R3", "property": "Seebeck coefficient against doping and temperature", "of": {"carriers": "holes"}, "method": {"name": "Boltzmann equation at a constant relaxation time, on HSE06's bands with spin–orbit coupling, as our own script fitted them to its levels and r²SCAN's", "program": "The DFT code and BoltzTraP2 26.3.1", "known_error": "In our only tests with gaps over 1 eV in r²SCAN, on three oxides and TiCoSb, whose gaps reach 2.2 eV, it fell short of all 14 measured coefficients, typically by a third."}, "notes": ["BoltzTraP2 interpolated the bands from 188 k-points that symmetry leaves distinct, and misses further points near the edges by about 1 meV.", "Each mass is that of one parabolic band with as many holes and the same conductivity or Seebeck coefficient.", "The values without an axis are for grains of all orientations side by side.", "While one sign of carrier conducts, the coefficient depends on how the relaxation time changes with energy, and not on its length. The second set of values has scattering in proportion to the density of states, which in doped crystals missed measurements by more, nearly always falling short, and sometimes had the wrong sign.", "Doping only moves the Fermi level in the static crystal's bands, which is crude at 10²¹ per cm³. Phonon drag and polarons are left out, and whether the crystal can be so doped or so heated isn't calculated.", "The remaining notes are on the crystal's structure and ground state.", "With spin–orbit coupling a gap in r²SCAN is usually too narrow, so it needn't be nearer the real one than the gap without."], "caution": "Some of these results are doubtful; see the notes after them.", "structure": {"cell": {"a": 5.89, "c": 14.804}, "sites": [["Ca", "3a", 0, 0, 0], ["Bi", "3a", 0, 0, 0.2175], ["Bi", "3a", 0, 0, 0.717], ["Sn", "3a", 0, 0, 0.5082], ["O", "9b", 0.0111, 0.4187, 0.7793], ["O", "9b", 0.033, 0.7551, 0.6069]], "relaxed_in": "r²SCAN", "starting_structure": "a calculated one from the Alexandria database"}, "values": {"net_doping_per_cm3": [1e+18, 1e+19, 1e+20, 1e+21], "seebeck_coefficient_microvolt_per_K": {"300 K": [789, 590, 392, 190], "600 K": [826, 628, 429, 228], "900 K": [864, 666, 467, 269]}, "seebeck_coefficient_with_scattering_by_density_of_states_microvolt_per_K": {"300 K": [774, 576, 378, 178], "600 K": [865, 667, 469, 277], "900 K": [933, 736, 538, 343]}, "seebeck_coefficient_by_axis_microvolt_per_K": {"a": {"300 K": [788, 590, 391, 190], "600 K": [828, 629, 431, 231], "900 K": [869, 671, 473, 276]}, "c": {"300 K": [789, 591, 392, 190], "600 K": [824, 625, 427, 226], "900 K": [857, 659, 460, 262]}}, "conductivity_over_relaxation_time_1e18_per_ohm_m_s": {"300 K": [0.0027, 0.027, 0.27, 2.6], "600 K": [0.0018, 0.018, 0.18, 1.7], "900 K": [0.0014, 0.014, 0.14, 1.4]}, "conductivity_over_relaxation_time_by_axis_1e18_per_ohm_m_s": {"a": {"300 K": [0.0022, 0.022, 0.22, 2.1], "600 K": [0.0015, 0.015, 0.15, 1.4], "900 K": [0.0012, 0.012, 0.12, 1.1]}, "c": {"300 K": [0.0037, 0.037, 0.37, 3.5], "600 K": [0.0025, 0.025, 0.24, 2.3], "900 K": [0.0019, 0.019, 0.19, 1.8]}}, "fermi_level_below_the_valence_band_top_eV": {"300 K": [-0.19, -0.13, -0.07, 0.0], "600 K": [-0.42, -0.3, -0.18, -0.06], "900 K": [-0.66, -0.49, -0.31, -0.12]}, "conductivity_mass_in_electron_masses": {"300 K": [10, 10, 10, 11], "600 K": [16, 16, 16, 17], "900 K": [20, 20, 20, 21]}, "seebeck_mass_in_electron_masses": {"300 K": [9.8, 9.8, 9.7, 8.8], "600 K": [6.6, 6.6, 6.5, 6.1], "900 K": [5.9, 5.9, 5.9, 5.7]}, "highest_power_factor_over_relaxation_time_1e10_W_per_m_K2_s": {"300 K": 9.3, "600 K": 8.8, "900 K": 9.9}, "doping_at_that_power_factor_per_cm3": {"300 K": 1e+21, "600 K": 1e+21, "900 K": 1e+21}, "seebeck_coefficient_at_that_power_factor_microvolt_per_K": {"300 K": 190, "600 K": 228, "900 K": 269}, "gap_of_these_bands_eV": 3.7}, "ground_state": {"method": "r²SCAN", "program": "dft", "energy_above_hull_meV_per_atom": 39, "magnetic_order": "none"}, "notes_on_the_results": {"notes": ["The holes are so heavy that they may hop rather than move in bands, which the calculation assumes.", "The bands are r²SCAN's, corrected by a fit to HSE06's own levels at 49 k-points. Near the edges the fit misses a point that is left out of it by about 2 meV, on average.", "The bands have a gap of 3.70 eV, against a gap of 3.01 eV in r²SCAN with spin–orbit coupling.", "Within 0.3 eV of their top, the valence bands have maxima at a point near k = (0.31, −0.1, 1.4) (one valley, in one spin–orbit branch), at the zone-boundary point k = (0, 0, 1.5) (one valley, in one spin–orbit branch, 0.01 eV lower), at a point near k = (0.19, 0.07, 1.48) (one valley, in one spin–orbit branch, 0.17 eV lower) and at a point near k = (0.14, 0.13, 1.48) (one valley, in one spin–orbit branch, 0.18 eV lower). Here k is in the reciprocal axes of the conventional cell. Valleys with a barrier of under 15 meV between them count as one. Where the coupling parts the spins, a valley that is named for a point may lie beside it.", "The highest power factor is sought among the dopings of 10¹⁷ to 10²¹ per cm³ that give the coefficient the carriers' own sign, and leave the Fermi level within 0.5 eV of the gap. At 300, 600 and 900 K it is still rising at one of those limits.", "The remaining notes are on the crystal's structure and ground state.", "Without spin–orbit coupling, a wide gap in r²SCAN of an oxide of Bi is typically within about 10% of the measured edge of absorption."]}, "run_times": {"this_property": ["r²SCAN+SOC single point with band energies, 5 runs (10 atoms, 4×4×4 k-mesh): from 7 s (bands at 7 k-points) to 22 s (bands at 85 k-points) on 16 vCPUs, summing to 74 s.", "r²SCAN+SOC single point with band energies (10 atoms, 4×4×4 k-mesh, bands at 6 k-points): 19 s on 4 vCPUs (AMD EPYC).", "Gaussian-process model of a hybrid's correction to the bands, 3 runs: 2 s each on 4 vCPUs (AMD EPYC), summing to 6 s.", "HSE06+SOC single point with band energies, 2 runs (10 atoms, 3×3×3 k-mesh, light settings): 2.3 min (bands at 19 k-points) and 2.5 min (bands at 24 k-points) on 16 vCPUs.", "BoltzTraP2, band interpolation and Boltzmann transport (10 atoms, 8 bands, 188 irreducible k-points): 7 s on 4 vCPUs (AMD EPYC).", "BoltzTraP2, band interpolation and search for valleys (10 atoms, 8 bands, 188 irreducible k-points): 4 s on 4 vCPUs (AMD EPYC).", "Together these used 99 vCPU-minutes."]}}